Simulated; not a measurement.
{"formula": "Fe", "space_group": "P6_3/mmc", "property": "vacancy", "of": {"defect": "Fe vacancy", "charge": 0}, "method": {"name": "r²SCAN supercell, relaxed in a fixed cell", "program": "dft", "known_error": "In 25 pure metals the vacancy's energy was 0.3 eV from the measured one on average and up to 1.1 eV off; no alloy or metallic compound was checked, and of magnetic compounds only two oxides, whose O vacancies were 0.3 and 0.9 eV too high."}, "notes": ["The remaining notes are on the crystal's structure and ground state.", "r²SCAN can give a metal moments that are too large, or that the real one lacks, and can choose the wrong order."], "caution": "The crystal's structure or ground state is in some doubt; see the notes after the results.", "values": {"formation_energy_with_its_atom_put_in_its_element_eV": null, "element_as": null, "change_of_net_moment_muB": null}, "structure": {"cell": {"a": 2.531, "c": 4.39}, "sites": [["Fe", "2c", "1/3", "2/3", 0.25]], "relaxed_in": "r²SCAN", "starting_structure": "a calculated one from the Materials Project"}, "ground_state": {"method": "r²SCAN", "program": "dft", "energy_above_hull_meV_per_atom": 168, "magnetic_order": "ferromagnetic"}, "notes_on_the_results": {"notes": ["Its energy isn't settled. Of the 25 atoms over 5.1 Å away, it moves 17 by more than the 0.5 Å that is allowed. The largest such move is Fe's 0.71 Å, so the supercell may be too small for it, or the crystal unstable. The crystal itself has a lower form, into which the defect lets it relax. With the atom put back, the supercell of 64 atoms relaxes to 82 meV per atom under the crystal, or 5.27 eV in all. There Fe has moved furthest, by 0.37 Å, and to within 0.1 Å the space group is I4/mmm. In a supercell of 64 atoms that repeats every 10.1 Å, the calculation gave 2.00 eV for the vacancy, against ferromagnetic bcc Fe (space group Im-3m). The vacancy is set against the supercell relaxed without it, which lies 5.27 eV under the undistorted crystal. The cell's net moment changed by −4.52 μB. A lone vacancy's energy in this crystal may be very different, so nothing here counts as a value. A learned potential (PET-OMat) gave DFT its first guess.", "The remaining notes are on the crystal's structure and ground state.", "Another structure of this formula, a measured one (COD 9006587) in space group Im-3m, lies 168 meV per atom below the crystal."]}, "run_times": {"this_property": ["The learned potential PET-OMat, relaxations of a supercell with a vacancy (63 atoms, 1 defect position): 29 s on 16 vCPUs (AMD EPYC).", "r²SCAN relaxation in a fixed cell, 3 runs (3×3×3 k-mesh, spin-polarised): from 5.3 min (63 atoms, 8 steps) to 8.0 min (64 atoms, 7 steps) on 16 vCPUs (AMD EPYC), summing to 19 min.", "r²SCAN single point, 2 runs (2 atoms, spin-polarised): 9 s (864 k-points) and 23 s (6,144 k-points) on 4 vCPUs (AMD EPYC).", "r²SCAN single point, 3 runs (spin-polarised): from 2.0 min (63 atoms, 3×3×3 k-mesh) to 15 min (64 atoms, 192 k-points) on 16 vCPUs (AMD EPYC), summing to 27 min.", "Together these used 12 vCPU-hours.", "Its runs, timed or not, include those on the perfect crystal, but not any shared ones behind its element's energy."]}}